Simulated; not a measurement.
{"material": "amorphous SiO₂/largely crystalline HfO₂ with an oxide layer of 75% Be and 25% Ga", "family": "dipole layers between amorphous silica and largely crystalline hafnia", "design": {"dopant": "Ga", "codopant": "Be", "share": 75}, "added_cations_1e14_per_cm2": {"Be": 5.44, "Ga": 1.81}, "method": "Learned potentials made this structure. NEP89 quenched the two films, and PET-MAD relaxed them, and then, with every mass set to 25 u, melted the middle of the stack at 5000 K, held it at 3200 K for 4.5 ps, cooled it to 1400 K in 9 ps and then to 100 K, and relaxed it. r²SCAN at 500 eV (PAW, Γ point, dipole correction) then relaxed it for up to 12 steps, towards 0.12 eV/Å. Atoms tagged 0 stayed where the potentials put them, and those tagged 2 moved as one body. The undoped stacks' and crystalline oxides' values were calculated beforehand in the DFT code, with the same PAW files. A threshold shift is the vacuum step of a blank, which is the same stack with a layer of HfO₂, less this stack's.", "check_against_measurements": "This method missed its check: for six elements, differences between mean shifts were 0.32 V off, where 0.25 was allowed and predicting no change gives 0.44. That supports a large change's direction, and not its size. The other quantities are unchecked. No measured shift was compared for Be. No measured shift was compared for Ga.", "limits": "There is no silicon channel, gate metal or fixed charge, and the layer was put at the interface by hand. The potentials have no explicit long-range electrostatics. PET-MAD's energies favour large dipoles more than r²SCAN's do, so it probably exaggerates differences between layers. The slab's free faces can set its gap. The melt's height is fixed by an assumed volume for each oxide, which the added thickness mostly repeats.", "note": "This is one small glass. Its step scatters from glass to glass by 0.6 to 1.2 V, depending on the layer, so only the mean of many is a prediction. A state's shares are as the DFT code divides it among the atoms, and another division would give other shares.", "zero_of_the_shifts": "The blank only adds HfO₂ to HfO₂, which should shift nothing, yet its vacuum step lies 0.26 ± 0.05 V from that of the stack with no layer, for an unknown cause. So the zero of these shifts is unsure by about that much, and those from the blank were mostly more negative than the measured ones.", "threshold_shift_of_all_cells_V": {"mean": 0.144, "standard_error": 0.078, "cells": 127, "mean_from_the_stack_with_no_layer": 0.412}, "r2SCAN": {"vacuum_step_hafnia_less_silica_eV": -0.645, "slab_gap_eV": 4.176, "highest_filled_state_shares": {"O": 0.95, "Si": 0.0, "Hf": 0.04, "Be": 0.02, "Ga": 0.0}, "lowest_empty_state_shares": {"O": 0.43, "Si": 0.0, "Hf": 0.56, "Be": 0.0, "Ga": 0.01}, "threshold_shift_V": -1.177, "largest_force_left_eV_per_angstrom": 0.112, "dopants": {"Be": {"effective_coordination_number": 3.05, "oxygen_bond_angstrom": 1.559, "share_of_its_oxygens_on_Si": 0.6, "share_of_its_oxygens_on_Hf": 0.4}, "Ga": {"effective_coordination_number": 4.66, "oxygen_bond_angstrom": 1.933, "share_of_its_oxygens_on_Si": 0.1, "share_of_its_oxygens_on_Hf": 0.9}}, "Si_O_Si_bridges": 42, "oxygens_on_one_Si": 12, "O_O_bonds": 0}, "structure_from_the_learned_potentials": {"cell_angstrom": [10.5, 10.5, 28.0], "elements": "O O Si O O O O O O Si Si Si Si O O Si O Si O O O Si Si O O Si O O Si O O O O Si O Si Si O O Si O O O O O O O O Si O O O Si O O O O Si Si Si Si O Si Si O O O O O Si O O Hf O O Hf O Hf Hf O O O Hf Hf O O Hf O Hf O Hf O O O Hf O Hf O O O O O Hf O O O O O O O O O O O O O O O O Hf O O Hf Hf O O O Hf O O Hf Hf O O O Hf O O Hf Hf O Hf Hf Hf O Be Ga Be Ga O Be O O Be Be O Be O O O O", "tags": "11001001010010001110111011101010100111100110100101100101011000010011101021212121212121112222221211111221222211121111211111121122221122221221212211111111111111111", "positions_angstrom": [[10.146, 5.606, 13.176], [4.431, 8.368, 9.973], [0.344, 5.976, 6.275], [9.718, 9.804, 5.464], [2.701, 2.316, 12.703], [4.152, 6.838, 7.962], [7.251, 0.693, 5.348], [10.383, 6.245, 10.623], [0.529, 8.757, 7.582], [6.788, 10.373, 11.425], [0.458, 9.596, 8.954], [3.5, 6.407, 6.535], [5.153, 5.308, 12.042], [6.832, 5.11, 6.825], [0.654, 3.058, 8.007], [5.507, 4.121, 6.693], [6.866, 10.342, 9.813], [9.115, 8.774, 11.291], [7.969, 5.741, 9.152], [6.113, 8.684, 7.967], [1.751, 2.482, 10.267], [5.557, 3.621, 9.779], [8.743, 6.073, 10.502], [4.323, 5.068, 6.078], [1.211, 0.19, 12.181], [2.275, 9.992, 11.238], [6.531, 1.69, 14.555], [5.189, 3.599, 8.201], [0.49, 2.138, 9.33], [5.562, 2.706, 5.821], [6.309, 4.731, 12.956], [8.28, 10.356, 7.551], [8.265, 2.723, 12.646], [6.818, 10.139, 8.234], [4.544, 0.043, 5.431], [3.098, 2.106, 11.109], [5.691, 2.798, 15.39], [5.838, 9.215, 12.01], [9.649, 9.201, 9.825], [5.759, 1.071, 5.985], [3.595, 9.379, 7.582], [4.818, 6.888, 12.244], [4.391, 2.834, 10.548], [9.48, 6.137, 7.204], [2.83, 3.091, 17.991], [8.721, 3.647, 7.555], [3.735, 7.748, 5.573], [1.68, 9.2, 9.964], [0.486, 8.895, 5.948], [9.633, 2.484, 10.229], [10.27, 8.224, 12.313], [1.92, 6.02, 6.752], [4.563, 8.34, 8.386], [7.056, 3.024, 10.072], [1.916, 9.595, 5.503], [5.479, 5.104, 10.46], [0.292, 7.362, 5.378], [4.648, 8.305, 11.545], [8.354, 3.121, 11.056], [8.717, 0.44, 6.08], [3.476, 9.358, 5.954], [0.119, 4.393, 5.796], [10.071, 3.192, 6.79], [0.283, 6.683, 12.161], [9.642, 1.796, 6.078], [0.574, 0.648, 8.578], [3.183, 8.883, 12.12], [3.407, 0.542, 10.784], [8.483, 4.752, 11.417], [8.234, 5.179, 7.692], [8.298, 9.982, 11.936], [5.866, 0.78, 7.581], [6.679, 5.816, 21.126], [10.452, 2.74, 17.42], [4.93, 6.93, 20.835], [8.636, 8.081, 15.469], [6.677, 4.443, 22.598], [6.509, 5.404, 17.289], [1.431, 3.153, 22.226], [5.071, 9.208, 16.772], [3.18, 4.444, 22.596], [6.625, 1.269, 18.994], [8.43, 8.403, 22.222], [10.202, 1.16, 15.827], [1.432, 9.658, 20.639], [1.341, 0.433, 16.83], [8.458, 1.993, 18.527], [10.132, 0.923, 19.078], [3.178, 5.816, 21.123], [3.179, 9.693, 22.598], [10.18, 0.57, 21.122], [10.18, 4.446, 22.598], [3.18, 2.003, 22.652], [6.68, 7.253, 22.65], [3.251, 4.985, 17.331], [1.431, 4.407, 20.642], [9.837, 4.721, 17.353], [10.172, 6.003, 18.99], [9.544, 4.44, 15.361], [6.311, 1.248, 11.987], [2.642, 7.997, 17.442], [8.428, 4.408, 20.643], [8.43, 3.152, 22.225], [6.716, 4.118, 15.563], [10.18, 2.005, 22.65], [3.179, 7.252, 22.648], [4.93, 1.681, 20.835], [10.18, 7.256, 22.65], [7.318, 9.404, 14.802], [0.124, 7.242, 15.379], [0.458, 1.808, 14.219], [8.428, 9.657, 20.638], [0.064, 8.297, 18.101], [4.247, 3.305, 14.918], [8.311, 1.146, 16.74], [5.425, 1.774, 16.714], [8.429, 6.932, 20.834], [5.13, 4.106, 17.94], [6.914, 6.394, 18.977], [4.773, 2.196, 18.59], [8.469, 6.406, 16.961], [8.07, 3.888, 17.981], [1.247, 8.809, 16.176], [6.679, 0.567, 21.125], [2.118, 4.715, 14.233], [3.29, 0.843, 19.01], [10.179, 9.696, 22.591], [1.431, 8.403, 22.222], [4.929, 9.654, 20.641], [1.431, 1.684, 20.835], [8.619, 7.614, 18.664], [1.49, 1.604, 18.452], [4.931, 4.405, 20.64], [6.68, 2.003, 22.651], [6.68, 9.694, 22.597], [4.93, 8.4, 22.224], [2.841, 5.912, 18.982], [8.429, 1.684, 20.834], [3.179, 0.567, 21.126], [8.125, 4.822, 13.817], [1.429, 6.933, 20.833], [6.569, 10.327, 16.304], [10.179, 5.818, 21.126], [4.931, 3.152, 22.224], [3.743, 4.644, 12.496], [7.047, 1.848, 13.126], [0.597, 5.47, 14.908], [4.222, 7.972, 17.032], [1.42, 7.167, 18.734], [8.137, 7.455, 11.079], [2.602, 5.475, 13.04], [4.756, 6.409, 16.807], [1.294, 5.238, 16.782], [2.41, 8.128, 13.277], [3.261, 3.54, 13.729], [2.389, 8.619, 14.643], [1.383, 1.427, 13.094], [7.88, 6.649, 14.308], [1.873, 6.766, 12.555], [9.993, 9.715, 15.446], [7.861, 8.889, 17.317]]}, "structure_after_r2SCAN": {"cell_angstrom": [10.5, 10.5, 28.0], "elements": "O O Si O O O O O O Si Si Si Si O O Si O Si O O O Si Si O O Si O O Si O O O O Si O Si Si O O Si O O O O O O O O Si O O O Si O O O O Si Si Si Si O Si Si O O O O O Si O O Hf O O Hf O Hf Hf O O O Hf Hf O O Hf O Hf O Hf O O O Hf O Hf O O O O O Hf O O O O O O O O O O O O O O O O Hf O O Hf Hf O O O Hf O O Hf Hf O O O Hf O O Hf Hf O Hf Hf Hf O Be Ga Be Ga O Be O O Be Be O Be O O O O", "tags": "11001001010010001110111011101010100111100110100101100101011000010011101021212121212121112222221211111221222211121111211111121122221122221221212211111111111111111", "positions_angstrom": [[10.164, 5.455, 13.15], [4.438, 8.352, 9.975], [0.344, 5.976, 6.275], [9.718, 9.804, 5.464], [2.744, 2.215, 12.744], [4.152, 6.838, 7.962], [7.251, 0.693, 5.348], [10.374, 6.182, 10.615], [0.529, 8.757, 7.582], [6.806, 10.306, 11.413], [0.458, 9.596, 8.954], [3.5, 6.407, 6.535], [5.164, 5.247, 12.065], [6.832, 5.11, 6.825], [0.654, 3.058, 8.007], [5.507, 4.121, 6.693], [6.925, 10.26, 9.807], [9.144, 8.725, 11.319], [7.958, 5.748, 9.143], [6.113, 8.684, 7.967], [1.75, 2.438, 10.3], [5.543, 3.584, 9.778], [8.735, 6.039, 10.502], [4.323, 5.068, 6.078], [1.223, 0.114, 12.175], [2.288, 9.924, 11.232], [6.37, 1.656, 14.351], [5.189, 3.599, 8.201], [0.503, 2.131, 9.329], [5.562, 2.706, 5.821], [6.317, 4.654, 12.963], [8.28, 10.356, 7.551], [8.249, 2.648, 12.574], [6.818, 10.139, 8.234], [4.544, 0.043, 5.431], [3.106, 2.042, 11.131], [5.672, 2.58, 15.425], [5.846, 9.163, 12.017], [9.674, 9.185, 9.857], [5.759, 1.071, 5.985], [3.595, 9.379, 7.582], [4.812, 6.828, 12.239], [4.373, 2.789, 10.53], [9.48, 6.137, 7.204], [2.932, 2.638, 17.938], [8.721, 3.647, 7.555], [3.735, 7.748, 5.573], [1.698, 9.172, 9.933], [0.486, 8.895, 5.948], [9.63, 2.461, 10.188], [10.294, 8.124, 12.324], [1.92, 6.02, 6.752], [4.563, 8.34, 8.386], [7.052, 2.997, 10.01], [1.916, 9.595, 5.503], [5.467, 5.055, 10.476], [0.292, 7.362, 5.378], [4.658, 8.252, 11.548], [8.344, 3.082, 11.0], [8.717, 0.44, 6.08], [3.476, 9.358, 5.954], [0.119, 4.393, 5.796], [10.071, 3.192, 6.79], [0.285, 6.57, 12.169], [9.642, 1.796, 6.078], [0.574, 0.648, 8.578], [3.176, 8.801, 12.115], [3.417, 0.484, 10.79], [8.461, 4.702, 11.376], [8.234, 5.179, 7.692], [8.304, 9.919, 11.973], [5.866, 0.78, 7.581], [6.777, 5.175, 21.074], [10.502, 2.352, 17.463], [5.028, 6.289, 20.783], [8.641, 7.815, 15.593], [6.776, 3.802, 22.546], [6.529, 5.063, 17.293], [1.53, 2.512, 22.174], [5.065, 8.778, 17.022], [3.279, 3.803, 22.545], [6.7, 0.714, 18.884], [8.528, 7.762, 22.17], [10.258, 0.815, 15.858], [1.531, 9.017, 20.587], [1.406, 0.048, 16.84], [8.548, 1.591, 18.537], [10.215, 0.458, 19.041], [3.277, 5.175, 21.071], [3.278, 9.052, 22.546], [10.278, -0.071, 21.07], [10.278, 3.805, 22.547], [3.278, 1.362, 22.6], [6.778, 6.612, 22.599], [3.318, 4.493, 17.153], [1.53, 3.766, 20.59], [9.83, 4.308, 17.297], [10.246, 5.45, 18.971], [9.56, 4.142, 15.294], [6.293, 1.21, 11.843], [2.655, 7.519, 17.42], [8.526, 3.767, 20.591], [8.528, 2.511, 22.173], [6.744, 3.874, 15.562], [10.278, 1.364, 22.598], [3.277, 6.611, 22.596], [5.028, 1.04, 20.783], [10.278, 6.615, 22.598], [7.263, 9.142, 15.091], [0.148, 6.948, 15.409], [0.537, 1.576, 14.307], [8.526, 9.016, 20.586], [0.114, 7.772, 18.138], [4.176, 3.23, 15.155], [8.375, 0.813, 16.74], [5.482, 1.449, 16.692], [8.528, 6.291, 20.782], [5.195, 3.714, 17.906], [6.974, 5.929, 19.014], [4.834, 1.828, 18.615], [8.497, 6.054, 16.978], [8.102, 3.466, 17.945], [1.306, 8.457, 16.215], [6.778, -0.074, 21.073], [2.114, 4.538, 14.201], [3.377, 0.41, 18.981], [10.277, 9.055, 22.539], [1.529, 7.762, 22.17], [5.028, 9.013, 20.589], [1.53, 1.043, 20.783], [8.706, 7.169, 18.75], [1.579, 1.194, 18.47], [5.029, 3.764, 20.588], [6.779, 1.362, 22.599], [6.779, 9.053, 22.545], [5.028, 7.759, 22.172], [2.931, 5.342, 18.903], [8.528, 1.043, 20.782], [3.278, -0.074, 21.074], [8.132, 4.642, 13.817], [1.528, 6.292, 20.781], [6.56, 9.925, 16.693], [10.277, 5.177, 21.074], [5.029, 2.511, 22.172], [3.788, 4.544, 12.556], [6.959, 1.845, 13.005], [0.586, 5.214, 14.906], [4.228, 7.515, 17.099], [1.488, 6.557, 18.634], [8.15, 7.423, 11.087], [2.586, 5.329, 13.022], [4.785, 6.019, 16.788], [1.314, 4.847, 16.752], [2.458, 7.97, 13.258], [3.277, 3.43, 13.814], [2.428, 8.36, 14.656], [1.431, 1.302, 13.138], [7.93, 6.462, 14.335], [1.886, 6.631, 12.534], [10.028, 9.376, 15.495], [7.92, 8.532, 17.531]]}, "run_times": ["melt and quench of 2 cells with the learned potential PET-MAD, 64 runs (161 atoms): 1,880 to 5,848 s each on 4 vCPUs (AMD EPYC, Intel Xeon).", "r²SCAN relaxation, 127 runs (161 atoms): 128 to 845 s each on 16 vCPUs (AMD EPYC, Intel Xeon).", "HSE06 single point, 4 runs (161 atoms): 317 to 617 s each on 16 vCPUs (AMD EPYC)."]}